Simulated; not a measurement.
{"formula": "Rb2CuPdF6", "space_group": "I4/mmm", "property": "band gap", "method": {"name": "HSE06, without phonons or spin–orbit coupling", "program": "dft", "known_error": "In our tests on 44 magnetic insulators of 3d metals, HSE06 missed the measured gap, mostly an edge of absorption, by 0.7 eV on average, and was usually too wide."}, "notes": ["Whether the gap is direct is judged in the zone of the magnetic cell, which is twice as large as the crystal's primitive cell and folds its bands.", "Excitations within a partly filled d shell can absorb light far below this gap.", "The remaining notes are on the crystal's structure and ground state.", "r²SCAN can choose the wrong magnetic order, or give one to a crystal that really has none."], "caution": "The crystal's structure or ground state is in some doubt; see the notes after the results.", "values": {"band_gap_eV": 3.22, "gap_type": "indirect", "least_direct_gap_eV": 3.48}, "structure": {"cell": {"a": 5.813, "c": 8.774}, "sites": [["Rb", "4d", 0, 0.5, 0.25], ["Cu", "2a", 0, 0, 0], ["Pd", "2b", 0, 0, 0.5], ["F", "4e", 0, 0, 0.2567], ["F", "8h", 0.2345, 0.2345, 0]], "relaxed_in": "r²SCAN", "starting_structure": "a calculated one from the Materials Project"}, "ground_state": {"method": "r²SCAN", "program": "dft", "energy_above_hull_meV_per_atom": 9, "band_gap_eV": 1.04, "magnetic_order": "antiferromagnetic"}, "notes_on_the_results": {"notes": ["The remaining notes are on the crystal's structure and ground state.", "The crystal's relaxation began in space group Fm-3m with 10 atoms in the primitive cell, and didn't keep that symmetry.", "Against the structure on which the magnetic orders were first compared, the lowest one's relaxation strains the crystal by up to 4.9% and shifts atoms by up to 0.12 Å."]}, "run_times": {"this_property": ["HSE06 single point with band energies (20 atoms, 32 k-points, bands at 1 k-point, spin-polarised): 50 s on 16 vCPUs (Intel Xeon)."]}}